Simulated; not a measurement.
{"formula": "SiS2", "space_group": "Ibam", "property": "shifts of the vibrations at Γ with pressure", "method": {"name": "harmonic modes at Γ, from force constants by displacements in r²SCAN+rVV10, in cells with 2% less and more volume, with the shape and atoms relaxed", "program": "The DFT code, with our own scripts for the modes and their slopes", "known_error": "In our tests on 14 insulators without moments, half of 62 measured slopes, all under 10 cm⁻¹ per GPa, were met within 0.4, and nine in ten within 1.1."}, "notes": ["A Grüneisen parameter is −d ln ν/d ln V, and a slope is that times the frequency over the bulk modulus, both at zero pressure and 0 K.", "In our tests, two codes' Grüneisen parameters differed by up to 0.15 for lines above 170 cm⁻¹, and mostly by up to 0.4 for those from 90 to 150, and none under 90 was compared. For a line near 90 cm⁻¹ that pressure softens fast, they were −5.9 and −4.4.", "Polar modes are taken at their transverse frequencies.", "The remaining notes are on the crystal's structure and ground state.", "The crystal lies 7 meV per atom above another structure of this formula, one from the Materials Project in space group P2_1/c, whose strongest bonds, judged by their lengths, form layers.", "A real form can lie above another if it is made at high pressure or temperature. DFT can also misrank two forms, as r²SCAN puts rutile above anatase, and hcp Co above bcc.", "The gap in r²SCAN+rVV10 is typically 20 to 30% too narrow, by our tests."], "values": {"highest_mode_slope_cm-1_per_GPa": 4.5, "highest_mode_gruneisen_parameter": 0.09, "least_gruneisen_parameter_of_modes_from_50_cm-1": -0.2, "modes": [{"frequency_cm-1": 80, "symmetry": "B1g", "allowed_in": "Raman", "gruneisen_parameter": 3.5, "slope_cm-1_per_GPa": 22.8, "kinetic_energy_and_motion": "S 100%"}, {"frequency_cm-1": 144, "symmetry": "Ag", "allowed_in": "Raman", "gruneisen_parameter": 1.3, "slope_cm-1_per_GPa": 14.8, "kinetic_energy_and_motion": "S 100%"}, {"frequency_cm-1": 176, "symmetry": "B3g", "allowed_in": "Raman", "gruneisen_parameter": -0.2, "slope_cm-1_per_GPa": -3.0, "kinetic_energy_and_motion": "S 54%, Si 46%"}, {"frequency_cm-1": 185, "symmetry": "B2g", "allowed_in": "Raman", "gruneisen_parameter": -0.02, "slope_cm-1_per_GPa": -0.3, "kinetic_energy_and_motion": "S 53%, Si 47%"}, {"frequency_cm-1": 348, "symmetry": "B1g", "allowed_in": "Raman", "gruneisen_parameter": -0.05, "slope_cm-1_per_GPa": -1.3, "kinetic_energy_and_motion": "S 73%, Si 27%"}, {"frequency_cm-1": 430, "symmetry": "B2g", "allowed_in": "Raman", "gruneisen_parameter": 0.12, "slope_cm-1_per_GPa": 4.1, "kinetic_energy_and_motion": "Si 53%, S 47%; stretches Si–S"}, {"frequency_cm-1": 433, "symmetry": "Ag", "allowed_in": "Raman", "gruneisen_parameter": 0.09, "slope_cm-1_per_GPa": 3.2, "kinetic_energy_and_motion": "S 100%"}, {"frequency_cm-1": 436, "symmetry": "B3g", "allowed_in": "Raman", "gruneisen_parameter": 0.17, "slope_cm-1_per_GPa": 6.1, "kinetic_energy_and_motion": "Si 54%, S 46%; stretches Si–S"}, {"frequency_cm-1": 585, "symmetry": "B3u", "allowed_in": "infrared", "gruneisen_parameter": 0.07, "slope_cm-1_per_GPa": 3.3, "kinetic_energy_and_motion": "Si 59%, S 41%; stretches Si–S"}, {"frequency_cm-1": 623, "symmetry": "B1g", "allowed_in": "Raman", "gruneisen_parameter": 0.09, "slope_cm-1_per_GPa": 4.5, "kinetic_energy_and_motion": "Si 73%, S 27%; stretches Si–S"}], "other_modes_as_cm-1_and_gruneisen_parameter": [[187, 0.35], [194, 0.5], [367, 0.05], [467, 0.08], [579, 0.02]], "bulk_modulus_GPa": 12, "percent_change_of_axes_for_1_percent_of_volume": {"a": 0.52, "b": 0.41, "c": 0.07}}, "structure": {"cell": {"a": 5.538, "b": 9.543, "c": 5.524}, "sites": [["Si", "4a", 0, 0, 0.25], ["S", "8j", 0.2109, 0.1184, 0]], "relaxed_in": "r²SCAN+rVV10", "starting_structure": "a measured one from the Crystallography Open Database"}, "ground_state": {"method": "r²SCAN+rVV10", "program": "dft", "energy_above_hull_meV_per_atom": 7, "magnetic_order": "none"}, "notes_on_the_results": {"notes": ["A separate calculation of its harmonic spectrum, by frozen waves, found no imaginary mode at its own wavevectors."]}, "run_times": {"this_property": ["r²SCAN+rVV10 relaxation in a fixed cell, 6 runs (6 atoms, 245 k-points): from 3 s (1 step) to 11 s (3 steps) on 16 vCPUs (AMD EPYC), summing to 36 s.", "r²SCAN+rVV10 finite-difference Γ-point phonons with their ground state, 3 runs (6 atoms, 72 k-points): 34 to 62 s each on 16 vCPUs, summing to 2.6 min.", "Together these used 51 vCPU-minutes."]}}